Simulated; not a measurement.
{"material": "P6/mmm HfB₂(0001) on P-3m1 Ta₂C(0001)", "family": "joints between two conductors", "design": {"substrate": "Ta2C", "film": "HfB2", "fit": 1}, "method": "One abrupt interface between two stoichiometric slabs in vacuum, at 0 K, with the film strained to the substrate. Indices are on the axes of each space group's standard setting. Each crystal was relaxed beforehand in r²SCAN+rVV10 in VASP. The learned potential PET-MAD ranked its faces and endings, and with D3 chose the arrangement, and but for magnetic metals and some other magnets set the film's thinning and inner displacements and each slab's far face, which DFT holds as they are. r²SCAN+rVV10 in our DFT code (PAW, 480 eV, dipole correction) relaxed up to 6 Å on each side of the interface, and the same atoms of each slab alone, for up to three pairs of endings. The values are those of the pair with the highest work of separation less the cost of its two cuts, which is the potential's less what the bare slabs gain in DFT.", "check_against_measurements": {"summary": "The works were compared with published values for 30 pairs. The 6 pairs of solid elements, whose values rest on estimated surface energies, were 0.27 J/m² off (root mean square), but the 24 of a metal on a carbide, nitride or boride, mostly measured as liquid drops and then raised by 28% (the median by which the solid metals' calculated surface energies exceed their liquids' measured surface tensions), were 1.3 J/m² too high on average, and their differences hardly beat predicting none (1.15 against 1.26 J/m²). The work functions of 41 faces, nearly all of elements, were 0.31 eV off, and 0.11 eV too low on average. Works between other compounds, and the distance, are unchecked. About a fifth of the library was added after this comparison: most of its magnets, ordered alloys and semimetals, every crystal of over 24 atoms, and those with Pr, Nd or a noble gas.", "properties": {"work of separation": {"bar": "missed, with an error in a change of 1.18 J/m², against a bar of 0.45 and 1.44 for predicting no change", "least_change_taken_as_resolved": "1.45 J/m²"}, "contact potential": {"bar": "missed, with an error in a change of 0.41 eV, against a bar of 0.30 and 0.82 for predicting no change", "least_change_taken_as_resolved": "0.45 eV"}}}, "warnings": ["Nothing tests how far the two crystals would react in time, or whether this interface could be grown. Other faces, endings or oxygen contents can give very different values."], "substrate": {"formula": "Ta2C", "space_group": "P-3m1", "lattice_lengths_A": [3.103, 3.103, 4.935], "face": "(0001)", "cells_in_the_ending": 1, "outer_planes_before_relaxing": "Ta, C at 1.3 Å, Ta at 2.5 Å", "on_the_relaxed_bare_face": "each element's outermost atom lies at a depth of 0.0 Å for Ta and 1.2 Å for C", "bare_work_function_eV": 5.05}, "film": {"formula": "HfB2", "space_group": "P6/mmm", "lattice_lengths_A": [3.133, 3.133, 3.475], "face": "(0001)", "cells_in_the_ending": 1, "outer_planes_before_relaxing": "B₂, Hf at 1.7 Å", "on_the_relaxed_bare_face": "each element's outermost atom lies at a depth of 0.0 Å for B and 1.6 Å for Hf", "note": "The lattice lengths are the unstrained crystal's, and the bare levels the strained film's.", "bare_work_function_eV": 6.27}, "fit": "1 cell of HfB₂(0001) on 1 of Ta₂C(0001), with [2-1-10] along [11-20], in 8.3 Å² and 21 atoms; the film is strained by −1.0% and −1.0% in the plane and +0.7% along its normal", "values": {"work_of_separation_J_per_m2": 8.23, "shortest_distance_across_A": 2.44, "contact_potential_eV": 1.22}, "standard_errors": {}, "definitions": {"work_of_separation_J_per_m2": "The energy to part the interface into two relaxed slabs, with the film still strained.", "shortest_distance_across_A": "The shortest distance between an atom of the substrate and one of the film.", "contact_potential_eV": "The film's work function less the substrate's, on the bare faces that join."}, "search": ["the learned potential PET-MAD, with D3's dispersion, relaxed 32 placings of 2 pairs of endings, and has a work of separation of 8.00 J/m² for this one", "Ta₂C ends, before relaxing and in one cell of its face, in Ta, C at 1.3 Å, Ta at 2.5 Å", "HfB₂ ends, before relaxing and in one cell of its face, in B₂, Hf at 1.7 Å"], "other_endings": [], "bonding": "shortest distance across 2.44 Å (B–Ta, the film's atom first); contacts within 1.17 times their covalent radii and 0.7 Å of both atoms' shortest: B–Ta 72.0 per nm² at 2.44–2.46 Å", "structure": {"cell_A": [[3.103, 0.0, 0.0], [-1.551, 2.687, 0.0], [0.0, 0.0, 40.32]], "symbols": "Ta C Ta Ta C Ta Ta C Ta Hf B B Hf B B Hf B B Hf B B", "substrate_atoms": 9, "positions_from_the_learned_potential_A": [[1.55, 0.9, 7.1], [0.0, 0.0, 8.37], [0.01, 1.8, 9.61], [1.55, 0.9, 12.03], [0.0, 0.0, 13.28], [0.0, 1.79, 14.53], [1.56, 0.9, 16.93], [0.01, 0.0, 18.15], [0.01, 1.8, 19.47], [0.01, 1.8, 33.22], [1.56, 0.9, 31.5], [0.01, 0.01, 31.5], [0.01, 1.8, 29.8], [1.56, 0.9, 28.05], [0.01, 0.01, 28.05], [0.01, 1.8, 26.3], [1.56, 0.9, 24.57], [0.01, 0.01, 24.57], [0.01, 1.8, 22.83], [1.56, 0.9, 21.1], [0.01, 0.01, 21.12]], "relaxed_positions_A": [[1.55, 0.9, 7.1], [0.0, 0.0, 8.37], [0.01, 1.8, 9.61], [1.55, 0.9, 12.03], [0.0, 0.0, 13.28], [0.0, 1.79, 14.53], [1.56, 0.9, 16.93], [0.01, -0.0, 18.14], [0.01, 1.79, 19.47], [0.01, 1.79, 33.27], [1.56, 0.89, 31.55], [0.01, -0.0, 31.55], [0.01, 1.79, 29.84], [1.56, 0.89, 28.1], [0.01, -0.0, 28.1], [0.01, 1.79, 26.35], [1.57, 0.89, 24.61], [0.01, -0.0, 24.61], [0.02, 1.79, 22.86], [1.57, 0.89, 21.13], [0.02, -0.0, 21.15]], "largest_force_eV_per_A": 0.028}, "run_times": ["structure search with the learned potential PET-MAD and D3 (21 atoms): 53 s on 16 vCPUs (AMD EPYC).", "r²SCAN+rVV10 relaxation of a slab in our DFT code, 3 runs (9 to 21 atoms): 19 to 27 s each on 16 vCPUs (AMD EPYC, Intel Xeon).", "r²SCAN+rVV10 single point of a slab in our DFT code, 3 runs (9 to 21 atoms): 6 to 49 s each on 16 vCPUs (AMD EPYC, Intel Xeon)."]}